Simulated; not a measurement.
{"formula": "CdIn2O4", "space_group": "Fd-3m", "property": "relaxed structure and formation energy", "method": {"name": "r²SCAN", "program": "dft", "known_error": "On oxides and halides in our tests, it missed measured formation enthalpies by 0.07 eV per atom and volumes by 1% on average. Its competing phases and elements may have used any of our builds. Put on one zero, their energies agreed within 0.13 meV per atom in nine of ten, but about one magnetic run in fifty ended in another state."}, "notes": ["A learned potential took the relaxation's first steps, and DFT finished it. No distortion of lower symmetry was looked for, except any that an order of spins or orbitals brings, so the crystal may be unstable against one.", "The hull is built from a list of measured and predicted phases of these elements, in the same method. Most of those were relaxed by a learned potential and then loosely by DFT, which in a few left the potential's cell as it was.", "The formation energy is relative to hcp Cd, tetragonal In and O₂ molecules.", "The gap of an oxide of Zn, Cd, In or tetravalent Sn in r²SCAN is often half the real one."], "structure": {"origin_choice": 2, "cell": {"a": 9.201}, "sites": [["Cd", "8a", 0.125, 0.125, 0.125], ["In", "16d", 0.5, 0.5, 0.5], ["O", "32e", 0.2631, 0.2631, 0.2631]], "relaxed_in": "r²SCAN", "before_relaxation": {"source": "a measured one from the Crystallography Open Database", "space_group": "Fd-3m", "origin_choice": 2, "cell": {"a": 9.166}, "sites": [["Cd", "8a", 0.125, 0.125, 0.125], ["In", "16d", 0.5, 0.5, 0.5], ["O", "32e", 0.26, 0.26, 0.26]]}}, "values": {"formation_energy_eV_per_atom": -1.698, "energy_above_hull_meV_per_atom": 0, "cohesive_energy_eV_per_atom": 4.16, "band_gap_eV": 1.57, "gap_is_direct": false, "least_direct_gap_eV": 1.63, "density_g_per_cm3": 6.93, "volume_Å3_per_atom": 13.91, "magnetic_order": "none", "dimensions_of_bonding": 3, "is_polar": false, "nearest_neighbours_Å": {"In–O": 2.19, "Cd–O": 2.2}, "neighbours": {"Cd": "4 O at 2.20 Å [CdO₄ tetrahedron]", "In": "6 O at 2.19 Å [InO₆ octahedron, angles 84 to 96°]", "O": "3 In at 2.19 Å and 1 Cd at 2.20 Å"}, "shortest_distances_of_other_pairs_Å": {"In–In": 3.25, "Cd–In": 3.81, "Cd–Cd": 3.98}, "lowest_mixture_of_other_formulas": [{"formula": "In2O3", "space_group": "Ia-3", "share_of_atoms": 0.714, "formation_energy_eV_per_atom": -1.851, "structure_is_from": "the Materials Project"}, {"formula": "CdO", "space_group": "Fm-3m", "share_of_atoms": 0.286, "formation_energy_eV_per_atom": -1.257, "structure_is_from": "the Materials Project"}], "energy_above_that_mixture_meV_per_atom": -17}, "measured": ["Measured at an unlisted temperature: a = 9.166 Å (Zeitschrift für Kristallographie 140, 410, 1974; COD 8104161). The relaxed volume is 1.1% larger. In the measured cell, the relaxed fractional coordinates put every atom within 0.05 Å of its measured place.", "Measured: density 6.92 g/cm³ (spinel, powder).", "Measured: volume 13.75 Å³/atom (diffraction)."], "notes_on_the_results": {"notes": ["Through its 4 O, Cd shares corners with 12 In. Through its 6 O, In shares edges with 6 In, and corners with 6 Cd.", "Learned potentials relaxed some other structures of this formula and put them higher, and DFT didn't calculate them. The nearest is in space group Imma, and is estimated to lie about 75 meV per atom higher.", "The relaxed crystal is itself among the listed phases, one from the Materials Project, and the Materials Project or the COD lists a sample in its space group.", "No moments survive from a start with parallel spins.", "The band gap is indirect, from L to Γ. The least direct gap lies at Γ."]}, "run_times": {"relaxation_and_ground_state": ["r²SCAN single point, 2 runs (14 atoms): 6 s (4×4×4 k-mesh, spin-polarised) and 9 s (6×6×6 k-mesh) on 4 vCPUs.", "r²SCAN relaxation (14 atoms, 4×4×4 k-mesh, 5 steps): 9 s on 4 vCPUs (Intel Xeon Platinum 8488C).", "r²SCAN single point with band energies, 2 runs (14 atoms, 4×4×4 k-mesh): 4 s (bands at 16 k-points) and 6 s (bands at 32 k-points) on 4 vCPUs (AMD EPYC 9R45).", "Together these used 2.3 vCPU-minutes."]}}